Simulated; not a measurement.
{"formula": "La6SbP2S3", "space_group": "C2/m", "property": "orbital make-up of the electronic states", "method": {"name": "r²SCAN+rVV10, with Löwdin's projections of the states", "program": "our DFT code", "known_error": "In our tests on 61 crystals, our DFT code and VASP agreed within 0.05 eV on a centre and 1 point on a share nine times in ten, but another choice of orbitals often changes a share by 10 to 60% of itself, and typically moves a centre by 0.1 eV, or by 0.3 for an early metal's d and 0.7 for a metal's p."}, "notes": ["Our DFT code projects the states on free atoms' orbitals, made orthogonal by Löwdin's method, and our own script averages over energy, so counts and shares are approximate.", "A shell's centre is the mean energy of the middle 80% of its filled states, over all its element's atoms, and its marks are the means around their 10% and 90% points. Its count includes its share of the bonds, so a formally empty shell has one too.", "Energies are from the Fermi level, and states are counted down to −12 eV, or −17 for La 5d, Sb 5s, Sb 5p, P 3p and S 3p. A shell may have gaps between its marks, so its centre is a mean and needn't be a level. Weight in a distant band can pull a mark far out, and the centre too.", "Densities of states are of both spins, and are converged to about 5%, except beside narrow peaks and in dips. Those at the Fermi level are averaged over about 0.1 eV, so beside a steep edge they take in its tail.", "The rest of the states lies in shells that aren't named, such as most elements' outer s, or in no orbital, as between the atoms. Most metals' empty p shells aren't projected on, so their neighbours' counts and shares take in part of that weight.", "The d shell of La is wide enough to take in part of the neighbours' states, so its weight in the filled states and at the Fermi level can be too high.", "The f shell of La is empty in the free atom, so its count is mixed in from other states, and its weight in the filled states and at the Fermi level depends much on the projection.", "These states are calculated without spin–orbit coupling, which would split Sb 5p."], "structure": {"cell": {"a": 18.583, "b": 4.276, "c": 8.554, "beta": 102.68}, "sites": [["La", "4i", 0.1686, 0, 0.58], ["La", "4i", 0.1725, 0, 0.0929], ["La", "4i", 0.4975, 0, 0.7333], ["Sb", "2a", 0, 0, 0], ["P", "4i", 0.3321, 0, 0.6649], ["S", "2c", 0, 0, 0.5], ["S", "4i", 0.335, 0, 0.1674]], "relaxed_in": "r²SCAN+rVV10", "starting_structure": "a calculated one from the Alexandria database"}, "values": {"filled_shells": {"La 5d": {"electrons_per_atom": 2.0, "centre_eV": null, "lower_mark_eV": null, "upper_mark_eV": -0.4}, "La 4f": {"electrons_per_atom": 0.2, "centre_eV": -2.35, "lower_mark_eV": -4.9, "upper_mark_eV": -0.2}, "Sb 5s": {"electrons_per_atom": 1.4, "centre_eV": -9.15, "lower_mark_eV": -9.2, "upper_mark_eV": -8.6}, "Sb 5p": {"electrons_per_atom": 3.6, "centre_eV": -2.27, "lower_mark_eV": -3.3, "upper_mark_eV": -1.7}, "P 3p": {"electrons_per_atom": 3.8, "centre_eV": -2.6, "lower_mark_eV": -3.2, "upper_mark_eV": -2.2}, "S 3p": {"electrons_per_atom": 4.6, "centre_eV": -4.41, "lower_mark_eV": -4.9, "upper_mark_eV": -3.4}}, "states_at_the_fermi_level_per_eV_per_atom": 0.37, "mean_states_per_eV_per_atom_in_ranges_from_the_fermi_level": {"−1.5 to 0 eV": 0.17, "−0.3 to 0 eV": 0.34, "0 to 0.3 eV": 0.4, "0 to 1.5 eV": 0.71}, "shares_at_the_fermi_level_percent": {"La 5d": 74, "La 4f": 13, "S 3p": 3, "P 3p": 3, "Sb 5p": 2, "the rest": 5}, "states_at_the_fermi_level_per_eV_per_atom_of_its_element": {"La 5d": 0.54, "La 4f": 0.095, "Sb 5s": 0.001, "Sb 5p": 0.11, "P 3p": 0.061, "S 3p": 0.051}}, "ground_state": {"method": "r²SCAN+rVV10", "program": "our DFT code", "energy_above_hull_meV_per_atom": 37, "magnetic_order": "none"}, "notes_on_the_results": {"notes": ["Part of La 5d lies far down, among the s bands, which pull its lower mark down to −8.6 eV, and can pull its centre too, which comes out at −3.15 eV, so neither is given as a value.", "Within 1.5 eV of the Fermi level the density of states, per eV and atom and averaged over about 0.1 eV, is highest (1.30) at the upper end of that range. Within 1.5 eV of the Fermi level it is lowest (0.032) at −1.25 eV."]}, "run_times": {"this_property": ["Our DFT code, r²SCAN+rVV10 single point with density of states (12 atoms, 405 k-points, 2,048-point k-mesh for the density of states): 2.2 min on 16 vCPUs (AMD EPYC)."]}}